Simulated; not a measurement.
{"formula": "C17H14N4OS", "space_group": "P-1", "property": "band gap", "method": {"name": "HSE06, without phonons or spin–orbit coupling, but for the values that name the coupling", "program": "dft", "known_error": ""}, "notes": ["Coordinates of k are in the reciprocal axes of the conventional cell."], "values": {"band_gap_eV": 3.46, "gap_type": "indirect", "valence_top_at": "zone-boundary point k = (0, 0.5, 0)", "conduction_bottom_at": "zone-boundary point k = (0.5, 0, −0.5)", "least_direct_gap_eV": 3.54, "least_direct_gap_at": "zone-boundary point k = (0, 0.5, 0)", "band_gap_with_spin_orbit_eV": 3.46}, "structure": {"cell": {"a": 7.657, "b": 9.632, "c": 9.916, "alpha": 98.77, "beta": 97.02, "gamma": 98.61}, "sites": [["C", "2i", 0.0063, 0.4245, 0.3421], ["C", "2i", 0.0108, 0.7794, 0.5666], ["C", "2i", 0.0235, 0.7488, 0.1246], ["C", "2i", 0.0314, 0.7464, 0.9848], ["C", "2i", 0.1185, 0.8619, 0.2219], ["C", "2i", 0.1347, 0.8589, 0.9426], ["C", "2i", 0.175, 0.5741, 0.6586], ["C", "2i", 0.1923, 0.7869, 0.5625], ["C", "2i", 0.2248, 0.9749, 0.1808], ["C", "2i", 0.2307, 0.9724, 0.0397], ["C", "2i", 0.2774, 0.6821, 0.6096], ["C", "2i", 0.3275, 0.0936, 0.281], ["C", "2i", 0.4127, 0.6011, 0.1849], ["C", "2i", 0.4254, 0.2248, 0.2417], ["C", "2i", 0.473, 0.2601, 0.6138], ["C", "2i", 0.4738, 0.2791, 0.8673], ["C", "2i", 0.4763, 0.6908, 0.6185], ["H", "2i", 0.0452, 0.3423, 0.0896], ["H", "2i", 0.0582, 0.1389, 0.4685], ["H", "2i", 0.0578, 0.3387, 0.843], ["H", "2i", 0.091, 0.5084, 0.3068], ["H", "2i", 0.1105, 0.8641, 0.3302], ["H", "2i", 0.1391, 0.859, 0.8338], ["H", "2i", 0.2349, 0.4889, 0.6953], ["H", "2i", 0.266, 0.8744, 0.5247], ["H", "2i", 0.3096, 0.0601, 0.0058], ["H", "2i", 0.3326, 0.2843, 0.1924], ["H", "2i", 0.3798, 0.3238, 0.9286], ["H", "2i", 0.4379, 0.7716, 0.0682], ["H", "2i", 0.481, 0.8012, 0.8293], ["H", "2i", 0.4871, 0.4146, 0.4018], ["O", "2i", 0.3237, 0.4991, 0.1046], ["N", "2i", 0.0889, 0.3234, 0.3863], ["N", "2i", 0.3421, 0.0953, 0.4126], ["N", "2i", 0.4213, 0.6205, 0.3253], ["N", "2i", 0.4482, 0.2213, 0.4774], ["S", "2i", 0.3612, 0.1535, 0.7167]], "relaxed_in": "r²SCAN+rVV10", "starting_structure": "a measured one from the Crystallography Open Database"}, "ground_state": {"method": "r²SCAN+rVV10", "program": "dft", "energy_above_hull_meV_per_atom": 239, "band_gap_eV": 2.7, "magnetic_order": "none"}, "notes_on_the_results": {"notes": ["Spin–orbit coupling doesn't change the gap in r²SCAN on this structure, and so is taken not to change HSE06's.", "The remaining notes are on the crystal's structure and ground state.", "Its volume ends 7% smaller than in the measured structure from which it began. The calculation leaves out thermal and zero-point expansion."]}, "run_times": {"this_property": ["HSE06 single point with band energies (74 atoms, 18 k-points, bands at 8 k-points): 50 s on 32 vCPUs (Intel Xeon).", "r²SCAN single point, 2 runs (74 atoms): 19 s (18 k-points) and 29 s (60 k-points) on 16 vCPUs (Intel Xeon).", "r²SCAN single point with band energies, 3 runs (74 atoms, 18 k-points): from 28 s (bands at 15 k-points) to 59 s (bands at 96 k-points) on 16 vCPUs (Intel Xeon), summing to 2.1 min.", "r²SCAN+SOC single point with band energies (74 atoms, 18 k-points, with a search for the band edges over many further k-points): 63 s on 16 vCPUs (Intel Xeon).", "Together these used 91 vCPU-minutes.", "Of these, the runs added for a study of the band edges with spin–orbit coupling (methods run: r²SCAN, r²SCAN+SOC) used 64 vCPU-minutes.", "A calculation may also rest on runs that weren't added for it."]}}